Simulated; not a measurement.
{"series": "Ions by the loss of X from Si(NMe2)X2, in the gas", "what_changes": "the ligand X", "about": "These values are gathered from the members' own records, and the series may have further members that aren't given here. A pair of members is compared in the methods that have both. The methods disagree on it if two put it in opposite orders, each by more than any stated margin, and it's otherwise too close to tell if one is within that margin. Signs are counted likewise. A percentage is null where the mean size is within the margin. Agreement between methods doesn't show that they're right.", "quantities": [{"quantity": "the threshold at 0 K of dissociative attachment, with the electron on what is lost, in eV", "methods_and_checks": ["A threshold is the least energy that an electron has to bring for the parts at rest, with no barrier or resonance calculated, and a negative one means that the step gives out energy. Single points in PySCF, in a triple-zeta basis with diffuse functions (quadruple zeta for CCSD(T)), on ωB97X-D3(BJ) structures, with a shared spin–orbit shift and, unless the value is vertical, zero-point energy. A member may never have been made. Each ion has the lowest form that any start reached. Other isomers weren't searched for, and may lie lower. Thresholds of attachment aren't checked against measurements."], "members": [{"member": "e⁻ + SiH2(NMe2) → SiH(NMe2) + H⁻ (X = H)", "ωB97M-V": 1.27, "PBE0-D3(BJ)": 1.64, "r²SCAN-D4": 1.67, "B2GP-PLYP-D3(BJ)": 1.62, "CCSD(T)": 1.38}, {"member": "e⁻ + SiMe2(NMe2) → SiMe(NMe2) + CH3⁻ (X = Me)", "ωB97M-V": 1.89, "PBE0-D3(BJ)": 2.24, "r²SCAN-D4": 2.24, "B2GP-PLYP-D3(BJ)": 2.07, "CCSD(T)": 1.93}, {"member": "e⁻ + SiF2(NMe2) → SiF(NMe2) + F⁻ (X = F)", "ωB97M-V": 0.98, "PBE0-D3(BJ)": 1.26, "r²SCAN-D4": 1.43, "B2GP-PLYP-D3(BJ)": 1.12, "CCSD(T)": 1.11}, {"member": "e⁻ + SiCl2(NMe2) → SiCl(NMe2) + Cl⁻ (X = Cl)", "ωB97M-V": -1.01, "PBE0-D3(BJ)": -0.69, "r²SCAN-D4": -0.62, "B2GP-PLYP-D3(BJ)": -0.84, "CCSD(T)": -0.92}, {"member": "e⁻ + Si(NMe2)(OMe)2 → Si(NMe2)(OMe) + OCH3⁻ (X = OMe, methoxo)", "ωB97M-V": 1.11, "PBE0-D3(BJ)": 1.32, "r²SCAN-D4": 1.41, "B2GP-PLYP-D3(BJ)": 1.28, "CCSD(T)": 1.24}], "agreement": {"margin": 0.05, "all methods": {"on_each_member's_sign": {"agree": 5, "disagree": 0}, "on_each_pair's_order": {"agree": 9, "disagree": 0, "too_close_to_tell": 1}}, "PBE0-D3(BJ) against ωB97M-V": {"on_each_member's_sign": {"agree": 5, "disagree": 0}, "on_each_pair's_order": {"agree": 10, "disagree": 0}, "mean_difference": 0.306, "mean_absolute_difference_as_percent_of_the_mean_size": 24.4, "mean_absolute_difference_in_changes_between_members_as_percent_of_their_mean_size": 6.4}, "r²SCAN-D4 against ωB97M-V": {"on_each_member's_sign": {"agree": 5, "disagree": 0}, "on_each_pair's_order": {"agree": 9, "disagree": 0, "too_close_to_tell": 1}, "mean_difference": 0.378, "mean_absolute_difference_as_percent_of_the_mean_size": 30.2, "mean_absolute_difference_in_changes_between_members_as_percent_of_their_mean_size": 5.7}, "B2GP-PLYP-D3(BJ) against ωB97M-V": {"on_each_member's_sign": {"agree": 5, "disagree": 0}, "on_each_pair's_order": {"agree": 10, "disagree": 0}, "mean_difference": 0.202, "mean_absolute_difference_as_percent_of_the_mean_size": 16.1, "mean_absolute_difference_in_changes_between_members_as_percent_of_their_mean_size": 7.1}, "CCSD(T) against ωB97M-V": {"on_each_member's_sign": {"agree": 5, "disagree": 0}, "on_each_pair's_order": {"agree": 10, "disagree": 0}, "mean_difference": 0.1, "mean_absolute_difference_as_percent_of_the_mean_size": 8.0, "mean_absolute_difference_in_changes_between_members_as_percent_of_their_mean_size": 3.6}}}, {"quantity": "the threshold at 0 K of dissociative ionisation, in eV", "methods_and_checks": ["A threshold is the least energy that an electron has to bring for the parts at rest, with no barrier or resonance calculated, and a negative one means that the step gives out energy. Single points in PySCF, in a triple-zeta basis with diffuse functions (quadruple zeta for CCSD(T)), on ωB97X-D3(BJ) structures, with a shared spin–orbit shift and, unless the value is vertical, zero-point energy. A member may never have been made. Each ion has the lowest form that any start reached. Other isomers weren't searched for, and may lie lower. The check that follows covers only the members that are marked as within it. On 16 measured thresholds of dissociative ionisation (of halomethanes, three hydrides and three carbonyls), ωB97M-V is off by a mean of 0.25 eV (2.1%), which passes the limit of 3% that was set beforehand, as do its trends."], "members": [{"member": "e⁻ + SiH2(NMe2) → SiH(NMe2)⁺ + H + 2 e⁻ (X = H)", "ωB97M-V": 10.14, "PBE0-D3(BJ)": 10.14, "r²SCAN-D4": 10.16, "B2GP-PLYP-D3(BJ)": 10.06, "CCSD(T)": 10.18}, {"member": "e⁻ + SiF2(NMe2) → SiF(NMe2)⁺ + F + 2 e⁻ (X = F)", "ωB97M-V": 13.27, "PBE0-D3(BJ)": 13.23, "r²SCAN-D4": 13.33, "B2GP-PLYP-D3(BJ)": 13.25, "CCSD(T)": 13.36}, {"member": "e⁻ + SiCl2(NMe2) → SiCl(NMe2)⁺ + Cl + 2 e⁻ (X = Cl)", "ωB97M-V": 11.22, "PBE0-D3(BJ)": 11.27, "r²SCAN-D4": 11.27, "B2GP-PLYP-D3(BJ)": 11.14, "CCSD(T)": 11.2}, {"member": "e⁻ + Si(NMe2)(OMe)2 → Si(NMe2)(OMe)⁺ + OCH3 + 2 e⁻ (X = OMe, methoxo)", "ωB97M-V": 10.69, "PBE0-D3(BJ)": 10.61, "r²SCAN-D4": 10.59, "B2GP-PLYP-D3(BJ)": 10.71, "CCSD(T)": 10.86}], "agreement": {"margin": 0.05, "all methods": {"on_each_member's_sign": {"agree": 4, "disagree": 0}, "on_each_pair's_order": {"agree": 6, "disagree": 0}}, "PBE0-D3(BJ) against ωB97M-V": {"on_each_member's_sign": {"agree": 4, "disagree": 0}, "on_each_pair's_order": {"agree": 6, "disagree": 0}, "mean_difference": -0.0175, "mean_absolute_difference_as_percent_of_the_mean_size": 0.4, "mean_absolute_difference_in_changes_between_members_as_percent_of_their_mean_size": 4.3}, "r²SCAN-D4 against ωB97M-V": {"on_each_member's_sign": {"agree": 4, "disagree": 0}, "on_each_pair's_order": {"agree": 6, "disagree": 0}, "mean_difference": 0.0075, "mean_absolute_difference_as_percent_of_the_mean_size": 0.5, "mean_absolute_difference_in_changes_between_members_as_percent_of_their_mean_size": 5.1}, "B2GP-PLYP-D3(BJ) against ωB97M-V": {"on_each_member's_sign": {"agree": 4, "disagree": 0}, "on_each_pair's_order": {"agree": 6, "disagree": 0}, "mean_difference": -0.04, "mean_absolute_difference_as_percent_of_the_mean_size": 0.4, "mean_absolute_difference_in_changes_between_members_as_percent_of_their_mean_size": 3.6}, "CCSD(T) against ωB97M-V": {"on_each_member's_sign": {"agree": 4, "disagree": 0}, "on_each_pair's_order": {"agree": 6, "disagree": 0}, "mean_difference": 0.07, "mean_absolute_difference_as_percent_of_the_mean_size": 0.7, "mean_absolute_difference_in_changes_between_members_as_percent_of_their_mean_size": 6.3}}}, {"quantity": "the threshold at 0 K of dissociative attachment, with the electron on what remains, in eV", "methods_and_checks": ["A threshold is the least energy that an electron has to bring for the parts at rest, with no barrier or resonance calculated, and a negative one means that the step gives out energy. Single points in PySCF, in a triple-zeta basis with diffuse functions (quadruple zeta for CCSD(T)), on ωB97X-D3(BJ) structures, with a shared spin–orbit shift and, unless the value is vertical, zero-point energy. A member may never have been made. Each ion has the lowest form that any start reached. Other isomers weren't searched for, and may lie lower. Thresholds of attachment aren't checked against measurements."], "members": [{"member": "e⁻ + SiH2(NMe2) → SiH(NMe2)⁻ + H (X = H)", "ωB97M-V": 2.05, "PBE0-D3(BJ)": 2.03, "r²SCAN-D4": 2.08, "B2GP-PLYP-D3(BJ)": 2.12, "CCSD(T)": 2.04}, {"member": "e⁻ + SiCl2(NMe2) → SiCl(NMe2)⁻ + Cl (X = Cl)", "ωB97M-V": 2.44, "PBE0-D3(BJ)": 2.51, "r²SCAN-D4": 2.58, "B2GP-PLYP-D3(BJ)": 2.48, "CCSD(T)": 2.41}], "agreement": {"margin": 0.05, "all methods": {"on_each_member's_sign": {"agree": 2, "disagree": 0}, "on_each_pair's_order": {"agree": 1, "disagree": 0}}, "PBE0-D3(BJ) against ωB97M-V": {"on_each_member's_sign": {"agree": 2, "disagree": 0}, "on_each_pair's_order": {"agree": 1, "disagree": 0}, "mean_difference": 0.025, "mean_absolute_difference_as_percent_of_the_mean_size": 2.0, "mean_absolute_difference_in_changes_between_members_as_percent_of_their_mean_size": 23.1}, "r²SCAN-D4 against ωB97M-V": {"on_each_member's_sign": {"agree": 2, "disagree": 0}, "on_each_pair's_order": {"agree": 1, "disagree": 0}, "mean_difference": 0.085, "mean_absolute_difference_as_percent_of_the_mean_size": 3.8, "mean_absolute_difference_in_changes_between_members_as_percent_of_their_mean_size": 28.2}, "B2GP-PLYP-D3(BJ) against ωB97M-V": {"on_each_member's_sign": {"agree": 2, "disagree": 0}, "on_each_pair's_order": {"agree": 1, "disagree": 0}, "mean_difference": 0.055, "mean_absolute_difference_as_percent_of_the_mean_size": 2.4, "mean_absolute_difference_in_changes_between_members_as_percent_of_their_mean_size": 7.7}, "CCSD(T) against ωB97M-V": {"on_each_member's_sign": {"agree": 2, "disagree": 0}, "on_each_pair's_order": {"agree": 1, "disagree": 0}, "mean_difference": -0.02, "mean_absolute_difference_as_percent_of_the_mean_size": 0.9, "mean_absolute_difference_in_changes_between_members_as_percent_of_their_mean_size": 5.1}}}]}